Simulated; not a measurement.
{"formula": "Cu5ZnGa2", "space_group": "I4/mmm", "property": "orbital make-up of the electronic states", "method": {"name": "r²SCAN, with Löwdin's projections of the states", "program": "our DFT code", "known_error": "In our tests on 61 crystals, our DFT code and VASP agreed within 0.05 eV on a centre and 1 point on a share nine times in ten, but another choice of orbitals often changes a share by 10 to 60% of itself, and typically moves a centre by 0.1 eV, or by 0.3 for an early metal's d and 0.7 for a metal's p."}, "notes": ["Our DFT code projects the states on free atoms' orbitals, made orthogonal by Löwdin's method, and our own script averages over energy, so counts and shares are approximate.", "A shell's centre is the mean energy of the middle 80% of its filled states, over all its element's atoms, and its marks are the means around their 10% and 90% points. Its count includes its share of the bonds, so a formally empty shell has one too.", "In our tests against measurement (in arXiv:1505.05245 and arXiv:2007.11150), r²SCAN put the d states of Zn and Cd 1.6 to 3.2 eV too high.", "Energies are from the Fermi level, and states are counted down to −12 eV, or −17 for Zn 3d, Ga 4s and Ga 4p. A shell may have gaps between its marks, so its centre is a mean and needn't be a level. Weight in a distant band can pull a mark far out, and the centre too.", "Densities of states are of both spins, and are converged to about 5%, except beside narrow peaks and in dips. Those at the Fermi level are averaged over about 0.1 eV, so beside a steep edge they take in its tail."], "caution": "Some of these results are doubtful; see the notes after them.", "structure": {"cell": {"a": 3.939, "c": 12.913}, "sites": [["Cu", "2a", 0, 0, 0], ["Cu", "8g", 0, 0.5, 0.1223], ["Zn", "2b", 0, 0, 0.5], ["Ga", "4e", 0, 0, 0.2478]], "relaxed_in": "r²SCAN", "starting_structure": "a calculated one from the Alexandria database"}, "values": {"filled_shells": {"Cu 3d": {"electrons_per_atom": 9.8, "centre_eV": -3.51, "lower_mark_eV": -4.8, "upper_mark_eV": -2.3}, "Zn 3d": {"electrons_per_atom": 10.0, "centre_eV": -7.79, "lower_mark_eV": -7.9, "upper_mark_eV": -7.1}, "Ga 4s": {"electrons_per_atom": 1.2, "centre_eV": -7.37, "lower_mark_eV": -11.1, "upper_mark_eV": -1.6}, "Ga 4p": {"electrons_per_atom": 2.7, "centre_eV": -4.57, "lower_mark_eV": -9.2, "upper_mark_eV": -0.9}}, "states_at_the_fermi_level_per_eV_per_atom": 0.24, "mean_states_per_eV_per_atom_in_ranges_from_the_fermi_level": {"−1.5 to 0 eV": 0.3, "−0.3 to 0 eV": 0.26, "0 to 0.3 eV": 0.22, "0 to 1.5 eV": 0.21}, "shares_at_the_fermi_level_percent": {"Ga 4p": 30, "Cu 3d": 22, "Ga 4s": 9, "the rest": 40}, "states_at_the_fermi_level_per_eV_per_atom_of_its_element": {"Cu 3d": 0.084, "Zn 3d": 0.007, "Ga 4s": 0.081, "Ga 4p": 0.28}}, "ground_state": {"method": "r²SCAN", "program": "our DFT code", "energy_above_hull_meV_per_atom": 61, "magnetic_order": "none"}, "notes_on_the_results": {"notes": ["Within 1.5 eV of the Fermi level the density of states, per eV and atom and averaged over about 0.1 eV, is highest (0.41) at the lower end of that range. Within 1.5 eV of the Fermi level it is lowest (0.19) at +0.90 eV.", "The rest of the states lies in shells that aren't named, such as most elements' outer s, or in no orbital, as between the atoms. At the Fermi level it is so large that the named shells are a poor description. Most metals' empty p shells aren't projected on, so their neighbours' counts and shares take in part of that weight.", "The remaining notes are on the crystal's structure and ground state.", "Another structure of this formula, one from Alexandria in space group I4/mmm too but with its atoms arranged differently, lies 25 meV per atom below the crystal."]}, "run_times": {"this_property": ["Our DFT code, r²SCAN single point with density of states (8 atoms, 10×10×10 k-mesh, 17×17×17 k-mesh for the density of states): 29 s on 16 vCPUs (Intel Xeon)."]}}